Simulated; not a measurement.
{"formula": "Ti2Nb2Co", "space_group": "I4/mmm", "property": "magnetic moments under pressure", "method": {"name": "r²SCAN, from cells of slightly less and more volume with the shape and atoms relaxed, at 0 K", "program": "dft", "known_error": "In our tests of r²SCAN on three strongly magnetic metals, the net moment's fall with pressure was within 12% of the measured one in two of them, but three times too small in YFe₂, and in 29 crystals whose d ln m/d ln V was 1 or more, another meta-GGA found no magnetic order in half, and typically differed by a factor of two in the rest."}, "notes": ["The remaining notes are on the crystal's structure and ground state.", "r²SCAN puts the magnetic metals Cr, Fe and Co too low in energy beside many of their compounds, so one that has been made can seem unstable, most of all where that element is among its competing phases.", "r²SCAN can give a metal moments that are too large, or that the real one lacks, and can choose the wrong order."], "values": {"log_moment_slope_with_log_volume": 2.25, "hydrostatic_bulk_modulus_GPa": 148}, "structure": {"cell": {"a": 3.156, "c": 15.981}, "sites": [["Ti", "4e", 0, 0, 0.4094], ["Nb", "4e", 0, 0, 0.1984], ["Co", "2a", 0, 0, 0]], "relaxed_in": "r²SCAN", "starting_structure": "a calculated one from the Alexandria database"}, "ground_state": {"method": "r²SCAN", "program": "dft", "energy_above_hull_meV_per_atom": 62, "magnetic_order": "antiferromagnetic"}, "notes_on_the_results": {"notes": ["With 2% less and more volume (steps of 0.02 in ln V), and the shape and atoms relaxed, in the same magnetic order, the pressure changes by +3.08 and −2.85 GPa, which is a bulk modulus of 148 GPa. Each 1% of volume changes a by 0.34% and c by 0.32%.", "The integral of the spin density's size, which is 0.49 μB per atom, changes by −4.46% when squeezed and by +4.53% when stretched, so d ln m/d ln V is 2.25."]}, "run_times": {"this_property": ["r²SCAN relaxation in a fixed cell, 5 runs (10 atoms, 576 k-points, spin-polarised): from 13 s (1 step) to 28 s (4 steps) on 16 vCPUs (Intel Xeon), summing to 1.7 min."]}}